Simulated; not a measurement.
{"formula": "Sc3AuC2", "space_group": "P6_3/mmc", "property": "Bader charges", "method": {"name": "r²SCAN, with Bader's analysis of the density", "program": "our DFT code", "known_error": "In our tests on over 100 crystals, our DFT code's and VASP's mean charges of an element differed by 0.01 e in the median, and by about 0.3 e at most, in perchlorates, where our DFT code's match a calculation with all the electrons."}, "notes": ["Sites are numbered by element in the order of the structure's list, and are given only where an element's atoms differ by 0.05 e or more.", "A Bader charge is not an oxidation state: in a salt it's usually smaller, and in an alloy it also counts how the atoms share the space.", "Our own script averages the atoms' charges, and gives any maximum of the density on a bond between two like atoms of a non-metal or metalloid to those atoms.", "The values leave out spin–orbit coupling.", "The remaining notes are on the crystal's structure and ground state.", "In an intermetallic compound, boride, carbide or silicide of a transition metal, the gap in r²SCAN can be too wide as well as too narrow."], "values": {"mean_charges_e": {"Sc": 1.71, "Au": -0.87, "C": -2.13}, "charges_of_unlike_sites_e": {"Sc1": 1.79, "Sc2": 1.67}, "mean_basin_volumes_Å3": {"Sc": 10.1, "Au": 27.8, "C": 17.8}}, "structure": {"cell": {"a": 3.382, "c": 18.927}, "sites": [["Sc", "2a", 0, 0, 0], ["Sc", "4f", "1/3", "2/3", 0.1312], ["Au", "2b", 0, 0, 0.25], ["C", "4f", "1/3", "2/3", 0.5762]], "relaxed_in": "r²SCAN", "starting_structure": "a calculated one from the Open Quantum Materials Database"}, "ground_state": {"method": "r²SCAN", "program": "our DFT code", "energy_above_hull_meV_per_atom": 8, "magnetic_order": "none"}, "notes_on_the_results": {"notes": ["The remaining notes are on the crystal's structure and ground state.", "Spin–orbit coupling takes the ground state's density of states at the Fermi level from 0.00 to 0.12 per eV per atom."]}, "run_times": {"this_property": ["Our DFT code, r²SCAN single point with Bader charges (12 atoms, 675 k-points): 22 s on 4 vCPUs (AMD EPYC)."]}}